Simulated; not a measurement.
{"formula": "LuHg", "space_group": "Pm-3m", "property": "orbital make-up of the electronic states", "method": {"name": "r²SCAN, with Löwdin's projections of the states", "program": "our DFT code", "known_error": "In our tests on 61 crystals, our DFT code and VASP agreed within 0.05 eV on a centre and 1 point on a share nine times in ten, but another choice of orbitals often changes a share by 10 to 60% of itself, and typically moves a centre by 0.1 eV, or by 0.3 for an early metal's d and 0.7 for a metal's p."}, "notes": ["Our DFT code projects the states on free atoms' orbitals, made orthogonal by Löwdin's method, and our own script averages over energy, so counts and shares are approximate.", "A shell's centre is the mean energy of the middle 80% of its filled states, over all its element's atoms, and its marks are the means around their 10% and 90% points. Its count includes its share of the bonds, so a formally empty shell has one too.", "Energies are from the Fermi level, and states are counted down to −12 eV, or −17 for Lu 5d and Hg 5d. A shell may have gaps between its marks, so its centre is a mean and needn't be a level. Weight in a distant band can pull a mark far out, and the centre too.", "Densities of states are of both spins, and are converged to about 5%, except beside narrow peaks and in dips. Those at the Fermi level are averaged over about 0.1 eV, so beside a steep edge they take in its tail.", "The rest of the states lies in shells that aren't named, such as most elements' outer s, or in no orbital, as between the atoms. Most metals' empty p shells aren't projected on, so their neighbours' counts and shares take in part of that weight.", "The d shell of Lu is wide enough to take in part of the neighbours' states, so its weight in the filled states and at the Fermi level can be too high.", "r²SCAN puts Lu's filled 4f levels too high, so their centre is too shallow.", "These states are calculated without spin–orbit coupling, which would split Hg 5d and Lu 4f."], "values": {"filled_shells": {"Lu 5d": {"electrons_per_atom": 2.5, "centre_eV": -2.56, "lower_mark_eV": -7.2, "upper_mark_eV": -0.4}, "Lu 4f": {"electrons_per_atom": 14.0, "centre_eV": -5.79, "lower_mark_eV": -5.9, "upper_mark_eV": -5.8}, "Hg 5d": {"electrons_per_atom": 9.8, "centre_eV": -7.99, "lower_mark_eV": -8.3, "upper_mark_eV": -7.5}}, "states_at_the_fermi_level_per_eV_per_atom": 0.52, "mean_states_per_eV_per_atom_in_ranges_from_the_fermi_level": {"−1.5 to 0 eV": 0.49, "−0.3 to 0 eV": 0.5, "0 to 0.3 eV": 0.6, "0 to 1.5 eV": 0.81}, "shares_at_the_fermi_level_percent": {"Lu 5d": 74, "Hg 5d": 3, "the rest": 23}, "states_at_the_fermi_level_per_eV_per_atom_of_its_element": {"Lu 5d": 0.77, "Lu 4f": 0.001, "Hg 5d": 0.029}}, "structure": {"cell": {"a": 3.618}, "sites": [["Lu", "1a", 0, 0, 0], ["Hg", "1b", 0.5, 0.5, 0.5]], "relaxed_in": "r²SCAN", "starting_structure": "a measured one from the Crystallography Open Database"}, "ground_state": {"method": "r²SCAN", "program": "our DFT code", "energy_above_hull_meV_per_atom": 0, "magnetic_order": "none"}, "notes_on_the_results": {"notes": ["Within 1.5 eV of the Fermi level the density of states, per eV and atom and averaged over about 0.1 eV, is highest (1.50) at +1.30 eV. Within 1.5 eV of the Fermi level it is lowest (0.14) at +0.75 eV."]}, "run_times": {"this_property": ["Our DFT code, r²SCAN single point with density of states (2 atoms, 10×10×10 k-mesh, 18×18×18 k-mesh for the density of states): 9 s on 4 vCPUs (AMD EPYC)."]}}